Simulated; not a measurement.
{"formula": "ZrFe6Ge4", "space_group": "R-3m", "property": "a calculation that gave no result", "of": {"calculation": "the Boltzmann equation for a magnet"}, "method": {"name": "An attempt at harmonic phonons and their coupling to each spin's electrons by linear response in PBEsol, without spin–orbit coupling, and then at the Boltzmann equation", "program": "dft"}, "notes": ["The remaining notes are on the crystal's structure and ground state.", "r²SCAN puts the magnetic metals Cr, Fe and Co too low in energy beside many of their compounds, so one that has been made can seem unstable, most of all where that element is among its competing phases.", "r²SCAN can give a metal moments that are too large, or that the real one lacks, and can choose the wrong order."], "structure": {"cell": {"a": 5.095, "c": 20.052}, "sites": [["Zr", "3a", 0, 0, 0], ["Fe", "18h", 0.1632, 0.8368, 0.4366], ["Ge", "6c", 0, 0, 0.131], ["Ge", "6c", 0, 0, 0.3329]], "relaxed_in": "r²SCAN", "starting_structure": "a calculated one from the Materials Cloud three-dimensional crystals database, as copied in the data set Massive Atomic Diversity"}, "ground_state": {"method": "r²SCAN", "program": "dft", "energy_above_hull_meV_per_atom": 4, "magnetic_order": "antiferromagnetic"}, "notes_on_the_results": {"notes": ["It was stopped before it finished."]}, "run_times": {"this_calculation": ["PBEsol single point (22 atoms, 49 k-points, spin-polarised): 29 s on 4 vCPUs (Intel Xeon).", "PBEsol single point (22 atoms, 432 k-points, spin-polarised): 17 s on 16 vCPUs (AMD EPYC).", "PBEsol relaxation (22 atoms, 169 k-points, spin-polarised, 7 steps): 30 s on 16 vCPUs (Intel Xeon).", "PBEsol DFPT electron–phonon coupling with its ground state and Boltzmann resistivity, unfinished (22 atoms, 128 k-points, 16-point q-mesh, spin-polarised): 20 h on 60 vCPUs (Intel Xeon).", "Together these used 1200 vCPU-hours."]}}